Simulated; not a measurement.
{"formula": "CdTiO3", "space_group": "Pmc2_1", "property": "dielectric response", "method": {"name": "r²SCAN perturbation theory, at 0 K", "program": "dft", "known_error": "In our tests against measurements, in r²SCAN, electronic permittivities over 5, in transition metals' compounds, were typically 16% too high (12 crystals)."}, "notes": ["The indices and the reflectance, at normal incidence, hold well below the gap and above the vibrations, and the polarisability is by Clausius and Mossotti's relation. A single permittivity is a mean over directions, and the single index and the reflectance follow from the mean electronic permittivity. The principal indices are listed lowest first, and the birefringence is their spread.", "Tensors have x along a and y in the plane of a and b, and a Born tensor is that of the atom at its site's listed position, with a row for each direction of the field. An element's sites are numbered in the structure's order.", "The listed frequencies are harmonic, at Γ and transverse, with each degenerate set given once. Stability away from Γ wasn't calculated.", "The remaining notes are on the crystal's structure and ground state.", "A real form can lie above another if it is made at high pressure or temperature. DFT can also misrank two forms, as r²SCAN puts rutile above anatase, and hcp Co above bcc.", "The gap in r²SCAN is typically 20 to 30% too narrow, by our tests."], "caution": "Some of these results are doubtful; see the notes after them.", "values": {"static_permittivity": null, "electronic_permittivity": 6.2, "ionic_permittivity": null, "refractive_index": 2.49, "principal_refractive_indices": [2.465, 2.499, 2.504], "birefringence": 0.04, "reflectance_below_the_gap": 0.182, "electronic_polarisability_Å3_per_formula_unit": 8.34, "static_permittivity_tensor": null, "electronic_permittivity_tensor": [[6.27, 0, 0], [0, 6.24, 0], [0, 0, 6.07]], "born_charges_e": [{"site": "Cd1", "mean": 2.59, "tensor": [[2.59, 0, 0], [0, 2.62, 0.02], [0, -0.2, 2.56]]}, {"site": "Cd2", "mean": 2.55, "tensor": [[2.57, 0, 0], [0, 2.57, -0.22], [0, -0.06, 2.5]]}, {"site": "Ti", "mean": 6.58, "tensor": [[6.72, -0.43, -0.29], [0.62, 6.62, 0.56], [-0.22, -0.25, 6.41]]}, {"site": "O1", "mean": -3.08, "tensor": [[-5.25, 0, 0], [0, -2.04, -0.1], [0, 0.13, -1.94]]}, {"site": "O2", "mean": -3.07, "tensor": [[-5.26, 0, 0], [0, -2.15, -0.04], [0, 0.26, -1.79]]}, {"site": "O3", "mean": -3.06, "tensor": [[-2.03, -0.15, -0.22], [-0.16, -3.47, -1.63], [-0.14, -1.66, -3.67]]}, {"site": "O4", "mean": -3.02, "tensor": [[-2.01, 0.19, 0.04], [0.15, -3.64, -1.53], [-0.01, -1.53, -3.41]]}], "infrared_active_frequencies_cm-1": [33, 85, 89, 97, 110, 121, 125, 132, 137, 156, 163, 166, 174, 187, 195, 203, 214, 228, 249, 281, 300, 304, 324, 331, 334, 360, 366, 383, 390, 412, 414, 450, 459, 471, 478, 494, 495, 501, 528, 530, 531, 583, 699, 759], "permittivity_that_each_adds": null, "other_optical_frequencies_cm-1": [87, 97, 114, 142, 183, 286, 309, 367, 424, 457, 495, 500, 784], "highest_polar_longitudinal_frequency_cm-1": 762}, "measured": ["Measured on TiCdO3 (R-3): highest zone-centre phonon 694 cm⁻¹ (powder, Raman spectroscopy)."], "structure": {"cell": {"a": 7.612, "b": 5.32, "c": 5.442}, "sites": [["Cd", "2a", 0, 0.2372, 0], ["Cd", "2b", 0.5, 0.2537, 0.0816], ["Ti", "4c", 0.2493, 0.2549, 0.5315], ["O", "2a", 0, 0.3424, 0.5796], ["O", "2b", 0.5, 0.1605, 0.5208], ["O", "4c", 0.2014, 0.0516, 0.2541], ["O", "4c", 0.2971, 0.4505, 0.8487]], "relaxed_in": "r²SCAN", "starting_structure": "a calculated one from the Materials Project"}, "ground_state": {"method": "r²SCAN", "program": "dft", "energy_above_hull_meV_per_atom": 26, "magnetic_order": "none"}, "notes_on_the_results": {"notes": ["The static permittivity is too unsure to count as a result. A polar vibration, at 33 cm⁻¹, is too near zero to tell whether the crystal would distort, since for such a vibration a real frequency under 49 cm⁻¹ can't be told from an imaginary one. As calculated, the static permittivity would be 1793 along a, 91.8 along b and 76.5 along c, with a mean of 654. The polar vibrations' mean frequency, weighted by what each adds and taken over inverse squares, is only roughly 35 cm⁻¹.", "The lowest optical vibration's kinetic energy is 72% O and 24% Ti, and the highest one's 99% O.", "The remaining notes are on the crystal's structure and ground state.", "The crystal lies 26 meV per atom above another structure of this formula, one from the Materials Project in space group R-3."]}, "run_times": {"this_property": ["r²SCAN DFPT Γ-point phonons, permittivity and Born charges with their ground state (20 atoms, 72 k-points, further k-points of its own for the field's response): 2.0 min on 16 vCPUs (Intel Xeon).", "r²SCAN DFPT Γ-point phonons with their ground state (20 atoms, 280 k-points): 4.5 min on 16 vCPUs (Intel Xeon).", "Together these used 1.7 vCPU-hours."]}}